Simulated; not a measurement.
{"formula": "Ti4CoC2", "space_group": "Cmcm", "property": "relaxed structure and formation energy", "method": {"name": "r²SCAN", "program": "dft", "known_error": "On magnetic metals in our tests, it missed measured formation enthalpies by 0.08 eV per atom and volumes by 2% on average. Its competing phases and elements may have used any of our builds. Put on one zero, their energies agreed within 0.13 meV per atom in nine of ten, but about one magnetic run in fifty ended in another state."}, "notes": ["A learned potential took the relaxation's first steps, and DFT finished it. No distortion of lower symmetry was looked for, except any that an order of spins or orbitals brings, so the crystal may be unstable against one.", "The hull is built from a list of measured and predicted phases of these elements, in the same method. Most of those were relaxed by a learned potential and then loosely by DFT, which in a few left the potential's cell as it was.", "In our tests the cohesive energies of 22 transition metals missed by 0.4 eV per atom on average, and a compound carries its elements' errors in proportion.", "The states at the Fermi level are averaged over about 0.1 eV.", "A label such as Ti1 counts that element's sites, in the structure's order.", "Our list of phases has no other structure of this formula, so none was compared.", "r²SCAN puts the magnetic metals Cr, Fe and Co too low in energy beside many of their compounds, so one that has been made can seem unstable, most of all where that element is among its competing phases. In our tests, the formation energies of CoSb, Co₂P, Zr₂Co, HfCo₂, FeGe, FeSi and Cr₃Si lay about 0.1 to 0.2 eV per atom above measured ones, but those of Pt's alloys with Cr or Fe (CrPt₃, FePt, FePt₃ and Fe₃Pt) lay about as far below.", "r²SCAN can give a metal moments that are too large, or that the real one lacks, and can choose the wrong order."], "structure": {"cell": {"a": 3.055, "b": 10.223, "c": 11.004}, "sites": [["Ti", "4a", 0, 0, 0], ["Ti", "4c", 0, 0.4372, 0.25], ["Ti", "8f", 0, 0.269, 0.6088], ["Co", "4c", 0, 0.114, 0.25], ["C", "8f", 0, 0.3656, 0.0613]], "relaxed_in": "r²SCAN", "before_relaxation": {"source": "a calculated one from the Alexandria database", "space_group": "Cmcm", "cell": {"a": 3.073, "b": 10.213, "c": 11.044}, "sites": [["Ti", "4a", 0, 0, 0], ["Ti", "4c", 0, 0.4378, 0.25], ["Ti", "8f", 0, 0.2698, 0.6081], ["Co", "4c", 0, 0.1154, 0.25], ["C", "8f", 0, 0.3659, 0.0624]]}}, "values": {"formation_energy_eV_per_atom": -0.668, "energy_above_hull_meV_per_atom": 94, "cohesive_energy_eV_per_atom": 6.19, "band_gap_eV": 0.0, "states_at_fermi_level_per_eV_per_atom": 0.39, "unenhanced_sommerfeld_coefficient_mJ_per_K2_per_mol_of_atoms": 0.92, "density_g_per_cm3": 5.3, "volume_Å3_per_atom": 12.27, "magnetic_order": "antiferromagnetic", "kind_of_order_is_decided_in_this_method": true, "net_moment_μB_per_formula_unit": 0.0, "dimensions_of_bonding": 3, "is_polar": false, "nearest_neighbours_Å": {"Ti–C": 2.12, "Ti–Co": 2.37}, "neighbours": {"Ti1": "4 C at 2.16 Å, 2 Co at 2.99 Å and 12 Ti at 3.00 to 3.21 Å", "Ti2": "2 C at 2.20 Å, 2 Co at 2.37 Å and 10 Ti (4 at 3.03, 2 at 3.05 and 4 at 3.21 Å)", "Ti3": "3 C at 2.12 Å, 2 Co at 2.49 Å and 10 Ti at 2.87 to 3.11 Å", "Co": "8 Ti (2 at 2.37, 4 at 2.49 and 2 at 2.99 Å)", "C": "6 Ti (3 at 2.12, 2 at 2.16 and 1 at 2.20 Å) [CTi₆ octahedron, angles 85 to 95°]"}, "shortest_distances_of_other_pairs_Å": {"Co–Co": 3.05}, "lowest_mixture_of_other_formulas": [{"formula": "Ti3C2", "space_group": "Fddd", "share_of_atoms": 0.714, "formation_energy_eV_per_atom": -0.903, "structure_is_from": "Alexandria"}, {"formula": "TiCo", "space_group": "Pm-3m", "share_of_atoms": 0.286, "formation_energy_eV_per_atom": -0.408, "structure_is_from": "the Materials Project"}], "energy_above_that_mixture_meV_per_atom": 94}, "notes_on_the_results": {"notes": ["Through its 4 C, Ti1 shares edges with 4 Ti, and corners with 12 Ti (Ti–C–Ti 91 to 176°). Through its 2 C, Ti2 shares corners with 10 Ti (Ti–C–Ti 89 to 172°). Through its 3 C, Ti3 shares edges with 3 Ti, and corners with 9 Ti (Ti–C–Ti 89 to 176°). That count leaves out Co.", "The formation energy is relative to ω-Ti (lower in r²SCAN than its usual form), ferromagnetic fcc Co (lower in r²SCAN than its usual form) and graphite."]}, "run_times": {"relaxation_and_ground_state": ["The learned potential PET-OMat, first guess at the structure, which DFT may not use (14 atoms): 13 s on 4 vCPUs (Intel Xeon).", "r²SCAN single point, 2 runs (14 atoms): 27 s (80 k-points, spin-polarised) and 28 s (324 k-points, light settings) on 4 vCPUs (Intel Xeon).", "r²SCAN single point, 10 runs (spin-polarised): from 15 s (14 atoms, 324 k-points, light settings) to 94 s (28 atoms, 288 k-points) on 16 vCPUs (Intel Xeon), summing to 7.3 min.", "r²SCAN relaxation (14 atoms, 240 k-points, spin-polarised, 5 steps): 35 s on 16 vCPUs (Intel Xeon).", "r²SCAN single point, 4 runs (spin-polarised, light settings): from 5.7 min (28 atoms, 160 k-points) to 10 min (28 atoms, 162 k-points) on 16 vCPUs (Intel Xeon), summing to 33 min.", "r²SCAN single point with band energies (28 atoms, 288 k-points, bands at 156 k-points, spin-polarised): 3.0 min on 16 vCPUs (Intel Xeon).", "Together these used 12 vCPU-hours."]}}